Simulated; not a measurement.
{"step": "SiH2OC(CH3)(CHC(CH3)(O))* → SiHOC(CH3)(CHC(CH3)(O))* + H*", "face": "Co(0001)", "about": "Part of a network of reactions for the thermal atomic layer deposition of Co on itself. The slab was cut from the crystal at rev-vdW-DF2's lattice (a = 2.478, c = 4.003 Å), and is 6.0 Å thick, with its lowest 50% of atoms held. It's a magnet in rev-vdW-DF2, with up to 1.7 μB on an atom, and the learned potentials that proposed its structures take no spin. In rev-vdW-DF2's tests of this slab with Cl, CO and an adatom, a finer k-mesh than the energies' moved an energy of adsorption by up to 0.02 eV (1.2%), a wider cell (where the site was the same) by 0.01 eV (0.7%), and more held layers by 0.02 eV (0.9%), where the percentages are of those energies' mean size. r²SCAN+rVV10 makes the clean slab a stronger magnet than rev-vdW-DF2 does (1.80 μB an atom against 1.67), and can stand apart on it: counted from CH₄ and H₂, it puts a C atom 0.67 eV higher, against at most 0.13 on the pure metals without spin.", "method": "Plane-wave PAW DFT in our DFT code. rev-vdW-DF2 made the structures and vibrations, from starts that learned potentials proposed, and r²SCAN+rVV10, optB88-vdW and RPBE are single points on those structures. optB88-vdW is close kin to rev-vdW-DF2, so their agreement shows little, and RPBE has no dispersion, so it binds large fragments too weakly. A star marks what is adsorbed. Each fragment is alone in its cell on a clean face, where a film that grows is crowded and rough. Energies are electronic, with no zero-point energy unless they say so. The slab is Co64, with its lowest 32 atoms held, in a cell of 0.85 nm² by 22.5 Å, with a dipole correction. Its k-mesh is 2×2 shifted for structures and 3×3 shifted for energies, which are extrapolated from a Gaussian smearing of 0.2 eV. Each energy had a search for lower electronic states. rev-vdW-DF2's also tested for a magnet, and the other methods have spin only where it found one. Wavenumbers are with the slab held still, so by the reduced mass the stretch of a bond to one of its atoms is too low, by up to about half where that atom is much the lighter. Reactants and products are each at their lowest found, and apart, from runs that aren't among those timed here. Atoms count as bonded within 1.22 times the sum of their covalent radii plus 0.1 Å, and hollows of different stacking aren't told apart.", "search": "The learned potential PET-MAD began 18 scans and 40 guesses with the bonds half made, and refined the lowest, which it also tried at 24 other places. Another learned potential climbed from 32 copies of the lowest tops. A second search began from a low pose of SiH2OC(CH3)(CHC(CH3)(O))* that DFT had relaxed, and DFT also tried pulling that apart. DFT tried 6 of the lowest paths, and a lower one may exist. Moves between sites and conformers are taken to be faster than the step. One calculator jumped between all these structures, which is the likely cause of any warning on its trajectory's energy.", "known_errors": ["Against 15 barriers of small molecules on Ru, Rh, Ir and NiAl, derived from measurements (three are those of functionals that match molecular beams, one of them RPBE), the mean absolute error was 0.41 eV (46% of the mean size) in rev-vdW-DF2, 0.50 (55%) in r²SCAN+rVV10, 0.35 (39%) in optB88-vdW and 0.16 (18%) in RPBE. On average rev-vdW-DF2 put the 7 from the gas 0.56 eV (77%) too low, the 5 splittings on the surface 0.29 eV (31%) too low and the 3 recombinations 0.28 eV (22%) too high. In rev-vdW-DF2, 29 differences between them of over 0.2 eV (0.87 on average) were 58% off, and 86% had the right sign. So rev-vdW-DF2 missed our pass mark (0.2 eV and 25%, with differences under 50% off and 85% right in sign). RPBE met it. Trends between faces are barely tested. No measured case had a halogen, a precursor or a large ligand, or was on Mo or a silicide.", "A random 162 steps were searched again on PET-MAD alone, about three times as hard and from another seed. In rev-vdW-DF2 its top was over 0.1 eV lower (about 14% of a typical barrier) in 24, and that much higher in 11. Only 10 of the lower ones were converged saddles that lead to the products, and those were at most 0.5 eV lower.", "As a test of the program alone, VASP made r²SCAN+rVV10 single points on the same structures for 1099 steps of smaller fragments without spin. Its barriers differed from our DFT code's by a mean 0.004 eV (0.6% of their mean size), and by at most 0.03."], "outcome": "The top is a saddle that was converged on DFT's forces, with a negative curvature along its mode. DFT relaxations from its two sides gave the structures before and after it. Those could stop at 0.05 eV/Å, so either may be a shelf and no true minimum.", "top_above_the_reactants_eV": {"rev-vdW-DF2": 0.27, "r²SCAN+rVV10": 0.39, "optB88-vdW": 0.22, "RPBE": 0.22, "range": "0.17 eV, 62% of their mean size (0.17 eV without RPBE)"}, "reaction_energy_eV": {"rev-vdW-DF2": -0.16, "r²SCAN+rVV10": -0.21, "optB88-vdW": -0.16, "RPBE": -0.18, "range": "0.05 eV, 28% of their mean size (0.05 eV without RPBE)", "signs": "agree"}, "rates": {"about": "By transition-state theory, at kT/h over the highest in free energy of the top and the two sides, with no tunnelling, diffusion or count of equivalent paths. Where two fragments meet, a constant is per site, and is to be multiplied by both coverages. The adsorbate's atoms vibrate harmonically on a rigid slab, with imaginary modes and those under 50 cm⁻¹ raised to that, which understates the entropy of what is loosely bound.", "°C": [200, 300, 400], "forward": {"rev-vdW-DF2_zero_point_change_to_the_top_eV": -0.01, "rev-vdW-DF2_prefactor_over_the_top_at_300_°C_per_s": "7.9e+12", "log10_rate_constant_per_s": {"rev-vdW-DF2": [10.1, 10.7, 11.0], "r²SCAN+rVV10": [8.8, 9.6, 10.1], "optB88-vdW": [10.6, 11.0, 11.3], "RPBE": [10.7, 11.1, 11.4], "range": [1.9, 1.5, 1.3], "range_without_RPBE": [1.8, 1.4, 1.2]}}, "backward": {"rev-vdW-DF2_zero_point_change_to_the_top_eV": -0.02, "rev-vdW-DF2_prefactor_over_the_top_at_300_°C_per_s": "1.2e+13", "log10_rate_constant_per_s": {"rev-vdW-DF2": [8.7, 9.5, 10.1], "r²SCAN+rVV10": [6.9, 8.0, 8.8], "optB88-vdW": [9.1, 9.9, 10.4], "RPBE": [9.0, 9.8, 10.4], "range": [2.2, 1.9, 1.6], "range_without_RPBE": [2.2, 1.9, 1.6]}}}, "in_rev-vdW-DF2": {"apart": {"SiH2OC(CH3)(CHC(CH3)(O))*": "C to 1 Co (×2); O to 2 Co; C to 3 Co; Si to 3 Co; H to 1 Co", "SiHOC(CH3)(CHC(CH3)(O))*": "C to 1 Co (×2); O to 2 Co; C to 3 Co; Si to 3 Co", "H*": "H to 3 Co"}, "along_the_path": {"before": {"eV_against_the_top_on_the_structures_mesh": -0.02, "parting_Si15–H17_Å": 1.76, "bonded": "C to 1 Co (×2); O to 2 Co; C to 2 Co; Si to 3 Co; H to 1 Co"}, "top": {"eV_against_the_top_on_the_structures_mesh": 0.0, "parting_Si15–H17_Å": 2.0, "bonded": "C to 1 Co (×2); O to 2 Co; C to 2 Co; Si to 3 Co; H to 1 Co"}, "after": {"eV_against_the_top_on_the_structures_mesh": -0.24, "parting_Si15–H17_Å": 2.94, "bonded": "C to 1 Co (×2); O to 2 Co; C to 2 Co; Si to 3 Co; H to 3 Co"}}, "at_the_top": {"bonds_to_the_slab_Å": {"C5–Co(s)": [2.02], "O6–Co(s)": [1.99, 2.07], "C7–Co(s)": [2.21, 2.26], "C9–Co(s)": [2.05], "Si15–Co(s)": [2.24, 2.25, 2.76], "H17–Co(s)": [1.55]}, "own_bonds_Å": {"C1–C5": 1.51, "C5–O6": 1.36, "C5–C7": 1.46, "C7–C9": 1.46, "C9–C10": 1.52, "C9–O14": 1.4, "O14–Si15": 1.7, "Si15–H16": 1.5}, "bader_charge_e": -0.61, "bader_charges_e": {"C1": 0.03, "C5": 0.47, "O6": -1.05, "C7": -0.17, "C9": 0.42, "C10": 0.03, "O14": -1.31, "Si15": 1.74}, "work_function_eV": {"clean": 5.21, "with_it": 4.39}, "d_band_centre_of_the_bonded_atoms_when_clean_eV": -1.39, "moment_of_the_cell_μB": {"clean": 106.89, "with_it": 104.22}, "largest_move_of_a_slab_atom_Å": 0.19, "wavenumbers_cm-1": "413i 80 102 106 153 174 194 198 217 232 250 271 276 301 332 356 398 411 448 527 571 611 641 779 814 846 906 944 982 991 1001 1064 1158 1187 1215 1340 1342 1347 1401 1406 1420 1421 1676 2115 2900 2907 2966 2966 2993 2999 3020", "structure_Å": "C1 0.00 0.00 2.94; H2 -0.07 1.09 3.04; H3 0.23 -0.43 3.93; H4 -0.98 -0.40 2.62; C5 1.09 -0.39 1.97; O6 1.12 -1.71 1.62; C7 2.34 0.35 1.98; H8 2.25 1.37 2.38; C9 3.66 -0.24 2.18; C10 4.68 0.60 2.93; H11 4.61 1.66 2.66; H12 5.70 0.24 2.73; H13 4.49 0.49 4.02; O14 3.72 -1.56 2.64; Si15 4.36 -2.92 1.85; H16 4.87 -3.66 3.04; H17 2.91 -4.24 1.47; Co(s) 1.13 0.32 0.08; Co(s) -0.11 -1.94 0.08; Co(s) 2.36 -1.95 -0.02; Co(s) 3.62 0.19 0.18; Co(s) 6.09 -4.05 0.01; Co(s) 4.92 -1.92 -0.08; Co(s) 3.57 -4.07 0.08"}}, "run_times": ["a search for a fragment's poses with the learned potential PET-MAD (81 atoms): 868 s on 16 vCPUs (AMD EPYC).", "a search for a step's saddles with the learned potential PET-MAD, 2 runs (81 atoms): 663 to 1,884 s each on 16 vCPUs (Intel Xeon).", "rev-vdW-DF2 search for a saddle and its ends in our DFT code, with the learned potential PET-MAD choosing the steps, 4 runs (81 atoms): 853 to 6,786 s each on 16 vCPUs (Intel Xeon).", "rev-vdW-DF2 relaxation of a slab in our DFT code (64 atoms): 82 s on 16 vCPUs (Intel Xeon).", "rev-vdW-DF2 single point on a slab in our DFT code, with a search for lower electronic states, 3 runs (64 to 81 atoms): 138 to 327 s each on 16 vCPUs (Intel Xeon).", "r²SCAN+rVV10 single point on a slab in our DFT code, with a search for lower electronic states, 2 runs (64 to 81 atoms): 241 to 398 s each on 16 vCPUs (AMD EPYC).", "optB88-vdW single point on a slab in our DFT code, with a search for lower electronic states, 2 runs (64 to 81 atoms): 181 to 277 s each on 16 vCPUs (AMD EPYC, Intel Xeon).", "RPBE single point on a slab in our DFT code, with a search for lower electronic states, 2 runs (64 to 81 atoms): 124 to 129 s each on 16 vCPUs (AMD EPYC).", "searches for saddles and their ends with a learned potential, and not DFT (81 atoms): 23 s on one shared H100.", "rev-vdW-DF2 force constants of an adsorbate by finite differences in our DFT code, 3 runs (81 atoms): 990 to 1,459 s each on 16 vCPUs (AMD EPYC, Intel Xeon)."]}